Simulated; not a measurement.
{"formula": "NaTiCl2F2", "space_group": "C2/c", "property": "orbital make-up of the electronic states", "method": {"name": "r²SCAN+U (U = 1.4 eV on Ti), with Löwdin's projections of the states", "program": "our DFT code", "known_error": "In our tests on eleven compounds of Cr to Ni, VASP's U, which acts on other orbitals than our DFT code's, gave the d states 1 to 9 points more of the valence edge, in one made the lowest empty state another band's, and moved the d states' centre up by up to 0.4 eV and the anion's p down by up to 0.6 in the five where those were compared, while another choice of orbitals often changes a share by 10 to 60% of itself."}, "notes": ["Our DFT code projects the states on free atoms' orbitals, made orthogonal by Löwdin's method, and our own script averages over energy, so counts and shares are approximate.", "A shell's centre is the mean energy of the middle 80% of its filled states, over all its element's atoms, and its marks are the means around their 10% and 90% points. Its count includes its share of the bonds, so a formally empty shell has one too.", "What a shell has below the lowest energy that is counted, as in the 2s bands of N, O and F, is left out, so its count can be short.", "Energies are from the valence-band top, and states are counted down to −12 eV. A shell may have gaps between its marks, so its centre is a mean and needn't be a level. Weight in a distant band can pull a mark far out, and the centre too.", "The U lowers the filled states of the shell that it acts on and raises the empty ones, so these figures depend on its size.", "The shares of the highest filled and the lowest empty state are means over any states that are degenerate with them. Those within 0.3 eV can differ, since a flatter band nearby can outweigh that state.", "The rest of the states lies in shells that aren't named, such as most elements' outer s, or in no orbital, as between the atoms. Most metals' empty p shells aren't projected on, so their neighbours' counts and shares take in part of that weight.", "The remaining notes are on the crystal's structure and ground state.", "In our tests on five chlorides and bromides, the gap in r²SCAN with a U was up to 1.5 eV too narrow. We have tested no fluoride, whose gap may be several eV too narrow.", "r²SCAN+U can choose the wrong magnetic order, or give one to a crystal that really has none.", "A U can give moments to a compound with one d electron that really has none, as it does the metal SrVO₃, and VO₂, whose ions really pair."], "caution": "The crystal's structure or ground state is in some doubt; see the notes after the results.", "structure": {"cell": {"a": 11.839, "b": 5.925, "c": 6.746, "beta": 91.6}, "sites": [["Na", "4e", 0, 0.0893, 0.25], ["Ti", "4c", 0.25, 0.25, 0], ["Cl", "8f", 0.1715, 0.4248, 0.3039], ["F", "8f", 0.11, 0.1026, 0.9711]], "relaxed_in": "r²SCAN+U (U = 1.4 eV on Ti)", "starting_structure": "a calculated one, made by putting other elements into a structure from the Materials Project or the Crystallography Open Database and relaxing it with the learned potential PET-OMat"}, "values": {"filled_shells": {"Ti 3d": {"electrons_per_atom": 2.1, "centre_eV": -2.71, "lower_mark_eV": -5.7, "upper_mark_eV": -0.1}, "Cl 3p": {"electrons_per_atom": 5.5, "centre_eV": -2.98, "lower_mark_eV": -4.6, "upper_mark_eV": -2.0}, "F 2p": {"electrons_per_atom": 5.6, "centre_eV": -5.04, "lower_mark_eV": -6.1, "upper_mark_eV": -4.1}}, "shares_within_0.3_eV_of_the_valence_band_top_percent": {"Ti 3d": 79, "Cl 3p": 20, "the rest": 1}, "shares_within_0.3_eV_of_the_conduction_band_bottom_percent": {"Ti 3d": 88, "F 2p": 8, "Cl 3p": 2, "the rest": 2}, "shares_of_the_highest_filled_state_percent": {"Ti 3d": 76, "Cl 3p": 23, "the rest": 1}, "shares_of_the_lowest_empty_state_percent": {"Ti 3d": 89, "F 2p": 8, "Cl 3p": 1, "the rest": 3}}, "ground_state": {"method": "r²SCAN+U", "program": "our DFT code", "energy_above_hull_meV_per_atom": 39, "magnetic_order": "antiferromagnetic", "kind_of_order_is_decided_in_this_method": false}, "notes_on_the_results": {"notes": ["The remaining notes are on the crystal's structure and ground state.", "Started from a learned potential's guess instead, DFT relaxes the crystal into another form, with space group C2/c and 17.89 Å³ per atom, which is 13 meV per atom lower, and which the energy above the hull doesn't count.", "The magnetic order is undecided, since the lowest states are too close to rank with confidence.", "The gap depends on the order: in r²SCAN+U and on the same k-points, another state, with a net moment of 1.0 μB per formula unit, has a gap that is 0.19 eV narrower.", "The electrons with a U may settle in several states, and this is the lowest that a search found in this cell."]}, "run_times": {"this_property": ["Our DFT code, r²SCAN+U single point with density of states (12 atoms, 100 k-points, 1,089-point k-mesh for the density of states, spin-polarised): 2.4 min on 16 vCPUs (Intel Xeon)."]}}